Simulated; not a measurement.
{"formula": "Ba6AsP3", "space_group": "R3", "property": "effective masses", "method": {"name": "r²SCAN+rVV10 without spin–orbit coupling or phonons, as the bare bands' conductivity masses, averaged over each edge's carriers at 300 K", "program": "The DFT code and BoltzTraP2 26.3.1", "known_error": "In our tests against HSE06 with spin–orbit coupling, r²SCAN's mean masses were 8% off for the electrons of 12 semiconductors and 13% off for the holes of nine, which were mostly too light."}, "notes": ["A carrier's mass is the harmonic mean over directions.", "The distance to the next band is the least at one k-point, among the states within 0.1 eV of the edge.", "Coordinates of k are in the reciprocal axes of the conventional cell."], "caution": "The crystal's structure or ground state is in some doubt; see the notes after the results.", "values": {"electron_mass_mₑ": 0.31, "electron_masses_by_direction_mₑ": {"in the ab plane": 0.37, "along c": 0.23}, "electron_density_of_states_mass_mₑ": 0.3, "effective_density_of_conduction_states_at_300_K_per_cm3": 4.1e+18, "conduction_bottom_at": "Γ", "distance_to_the_next_conduction_band_eV": 1.01, "hole_mass_mₑ": 2.1, "hole_masses_by_direction_mₑ": {"in the ab plane": 2.1, "along c": 2.2}, "hole_density_of_states_mass_mₑ": 6.8, "effective_density_of_valence_states_at_300_K_per_cm3": 4.5e+20, "valence_top_at": "zone-boundary point k = (0, 0.5, 1)", "distance_to_the_next_valence_band_eV": 0.0}, "structure": {"cell": {"a": 8.194, "c": 21.343}, "sites": [["Ba", "9b", 0.0035, 0.7058, 0], ["Ba", "9b", 0.0102, 0.2955, 0.5011], ["As", "3a", 0, 0, 0.1093], ["P", "3a", 0, 0, 0.396], ["P", "3a", 0, 0, 0.6068], ["P", "3a", 0, 0, 0.8975]], "relaxed_in": "r²SCAN+rVV10", "starting_structure": "a calculated one from the Alexandria database"}, "ground_state": {"method": "r²SCAN+rVV10", "program": "dft", "energy_above_hull_meV_per_atom": 70, "magnetic_order": "none"}, "notes_on_the_results": {"notes": ["The remaining notes are on the crystal's structure and ground state.", "At its size, the gap in r²SCAN+rVV10 is typically 20 to 40% too narrow, by our tests, and can be under half the real one."]}, "run_times": {"this_property": ["r²SCAN+rVV10 single point with band energies (10 atoms, 3×3×3 k-mesh, bands at 23 k-points): 21 s on 4 vCPUs (AMD EPYC).", "r²SCAN+rVV10 single point with band energies, 5 runs (10 atoms, 3×3×3 k-mesh): from 16 s (bands at 92 k-points) to 30 s (bands at 320 k-points) on 16 vCPUs (AMD EPYC), summing to 2.0 min.", "BoltzTraP2, band interpolation and Boltzmann transport (10 atoms, 8 bands, 526 irreducible k-points): 17 s on 4 vCPUs (AMD EPYC).", "Together these used 34 vCPU-minutes."]}}